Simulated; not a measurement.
{"step": "RhO(cod)* → RhO* + cod*", "abbreviations": {"cod": "1,5-cyclooctadiene, C8H12"}, "face": "Rh(100)", "about": "Part of a network of reactions for the thermal atomic layer deposition of Rh on itself. The slab was cut from the crystal at rev-vdW-DF2's lattice (a = 3.811 Å), and is 7.6 Å thick, with its lowest 60% of atoms held. In rev-vdW-DF2 its surface energy is 14% above that of the lowest face that was tried, (111). In rev-vdW-DF2's tests of this slab with Cl, CO and an adatom, a finer k-mesh than the energies' moved an energy of adsorption by up to 0.01 eV (0.6%), a wider cell (where the site was the same) by 0.007 eV (0.4%), and more held layers by 0.02 eV (1.1%), where the percentages are of those energies' mean size.", "method": "Plane-wave PAW DFT in our DFT code. rev-vdW-DF2 made the structures and vibrations, from starts that learned potentials proposed, and r²SCAN+rVV10, optB88-vdW and RPBE are single points on those structures. optB88-vdW is close kin to rev-vdW-DF2, so their agreement shows little, and RPBE has no dispersion, so it binds large fragments too weakly. A star marks what is adsorbed. Each fragment is alone in its cell on a clean face, where a film that grows is crowded and rough. Energies are electronic, with no zero-point energy unless they say so. The slab is Rh125, with its lowest 75 atoms held, in a cell of 1.82 nm² by 27.5 Å, with a dipole correction. Its k-mesh is 2×2 shifted for structures and 3×3 shifted for energies, which are extrapolated from a Gaussian smearing of 0.2 eV. Each energy had a search for lower electronic states. rev-vdW-DF2's also tested for a magnet, and the other methods have spin only where it found one. Reactants and products are each at their lowest found, and apart, from runs that aren't among those timed here.", "search": "The learned potential PET-MAD began 64 scans, and refined the lowest. Another learned potential climbed from 32 copies of the lowest tops.", "known_errors": ["Against 9 binding energies of H, O and small molecules on Ru, Rh and Ir, derived from measurements, the mean absolute error was 0.33 eV (29% of the mean size) in rev-vdW-DF2, 0.49 (43%) in r²SCAN+rVV10, 0.33 (29%) in optB88-vdW and 0.29 (25%) in RPBE. In rev-vdW-DF2, all of them were too strong. RPBE's error is mostly that of NH₃ and two alkanes, which it binds too weakly or not at all. In rev-vdW-DF2, 7 differences between them of over 0.2 eV (0.61 on average) were 25% off, and 100% had the right sign. So rev-vdW-DF2 missed our pass mark (0.2 eV and 25%, with differences under 50% off and 85% right in sign). Trends between faces are barely tested. No measured case had a halogen, a precursor or a large ligand, or was on Mo or a compound.", "In all 26 whole reactions that were checked against tabulated enthalpies (of metal halides, carbonyls and RuO₄), all four methods put the way from the gaseous precursor to the film too far uphill, by a mean 1.6 to 1.9 eV a molecule (47% to 57% of the mean size). Their spread doesn't show this error, and how it's shared among the steps is unknown.", "A random 162 steps were searched again on PET-MAD alone, about three times as hard and from another seed. In rev-vdW-DF2 its top was over 0.1 eV lower (about 14% of a typical barrier) in 24, and that much higher in 11. Only 10 of the lower ones were converged saddles that lead to the products, and those were at most 0.5 eV lower.", "As a test of the program alone, VASP made r²SCAN+rVV10 single points on the same structures for 1099 steps of smaller fragments without spin. Its barriers differed from our DFT code's by a mean 0.004 eV (0.6% of their mean size), and by at most 0.03."], "outcome": "Its barrier is unknown, which doesn't show that the step is slow. DFT converged no saddle on the lowest proposed path, and gave no sound estimate of its top.", "reaction_energy_eV": {"rev-vdW-DF2": 0.45, "r²SCAN+rVV10": 0.34, "optB88-vdW": 0.49, "RPBE": 1.01, "range": "0.67 eV, 117% of their mean size (0.15 eV without RPBE)", "signs": "agree"}, "notes": ["Whatever has over nine atoms other than H is in a wider cell than the rest. Each energy is taken against its own cell's clean slab."], "run_times": ["a search for a fragment's poses with the learned potential PET-MAD (147 atoms): 1,194 s on 16 vCPUs (Intel Xeon).", "a search for a step's saddles with the learned potential PET-MAD (147 atoms): 6,919 s on 16 vCPUs (Intel Xeon).", "rev-vdW-DF2 search for a saddle and its ends in our DFT code, with the learned potential PET-MAD choosing the steps, 2 runs (147 atoms): 19,456 to 28,858 s each on 16 vCPUs (Intel Xeon).", "rev-vdW-DF2 relaxation of a slab in our DFT code (125 atoms): 209 s on 16 vCPUs (Intel Xeon).", "a run of our DFT code that needed more memory (125 atoms): 1,071 s on 16 vCPUs (Intel Xeon).", "rev-vdW-DF2 single point on a slab in our DFT code, with a search for lower electronic states (125 atoms): 957 s on 32 vCPUs (Intel Xeon).", "r²SCAN+rVV10 single point on a slab in our DFT code, with a search for lower electronic states (125 atoms): 551 s on 16 vCPUs (Intel Xeon).", "optB88-vdW single point on a slab in our DFT code, with a search for lower electronic states (125 atoms): 224 s on 16 vCPUs (AMD EPYC).", "RPBE single point on a slab in our DFT code, with a search for lower electronic states (125 atoms): 101 s on 16 vCPUs (AMD EPYC).", "rev-vdW-DF2 single point on a slab in our DFT code, with a search for lower electronic states (125 atoms): 273 s on 16 vCPUs (Intel Xeon).", "searches for saddles and their ends with a learned potential, and not DFT (147 atoms): 28 s on one shared H100.", "rev-vdW-DF2 relaxation of a held top in our DFT code, with the learned potential PET-MAD choosing the steps (147 atoms): 398 s on 16 vCPUs (AMD EPYC)."]}